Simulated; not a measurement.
{"formula": "Cs2PtBr2Cl2", "space_group": "Pmm2", "property": "relaxed structure and formation energy", "method": {"name": "r²SCAN+rVV10", "program": "our DFT code"}, "notes": ["A learned potential took the relaxation's first steps, and DFT finished it. No distortion of lower symmetry was looked for, except any that an order of spins or orbitals brings, so the crystal may be unstable against one.", "The values with spin–orbit coupling rest on a further run, with no atom moved. All the others leave it out. In our tests on six compounds, our DFT code and VASP differed by 0.01 eV per atom on average in the coupling's effect on the formation energy.", "The hull is built from a list of measured and predicted phases of these elements, in the same method. Most of those were relaxed by a learned potential and then loosely by DFT, which in a few left the potential's cell as it was.", "In our tests the cohesive energies of 22 transition metals missed by 0.4 eV per atom on average, and a compound carries its elements' errors in proportion.", "A label such as Cs1 counts that element's sites, in the structure's order.", "The formation energy is relative to bcc Cs, fcc Pt, solid Br₂ and Cl₂ molecules.", "Our list of phases has no other structure of this formula, so none was compared.", "In our tests on compounds of Rh, Ir, Pd, Pt or Au with oxygen or a halogen, the gap in r²SCAN+rVV10 was typically 30 to 50% narrower than HSE06's, which may itself be too wide.", "With spin–orbit coupling a gap in r²SCAN+rVV10 is usually too narrow, so it needn't be nearer the real one than the gap without."], "values": {"formation_energy_eV_per_atom": -1.48, "energy_above_hull_meV_per_atom": 60, "cohesive_energy_eV_per_atom": 3.37, "band_gap_eV": 2.12, "gap_is_direct": true, "least_direct_gap_eV": 2.12, "density_g_per_cm3": 4.33, "volume_Å3_per_atom": 37.85, "magnetic_order": "none", "formation_energy_with_spin_orbit_eV_per_atom": -1.469, "band_gap_with_spin_orbit_eV": 1.81, "least_direct_gap_with_spin_orbit_eV": 1.81, "dimensions_of_bonding": 3, "is_polar": true, "nearest_neighbours_Å": {"Pt–Cl": 2.33, "Pt–Br": 2.44, "Cs–Cl": 3.49}, "neighbours": {"Cs1": "4 Cl at 3.49 Å and 4 Br at 3.64 Å [distorted CsCl₄Br₄ cube]", "Cs2": "4 Cl at 3.50 Å and 4 Br at 3.64 Å [distorted CsCl₄Br₄ cube]", "Pt": "2 Cl at 2.33 Å and 2 Br at 2.44 Å [PtCl₂Br₂ square]", "Br": "1 Pt at 2.44 Å and 4 Cs at 3.64 Å", "Cl": "1 Pt at 2.33 Å and 4 Cs (2 at 3.49 and 2 at 3.50 Å)"}, "lowest_mixture_of_other_formulas": [{"formula": "Cs2PtBr6", "space_group": "Fm-3m", "share_of_atoms": 0.429, "formation_energy_eV_per_atom": -1.235, "structure_is_from": "the Materials Project"}, {"formula": "CsCl", "space_group": "Pm-3m", "share_of_atoms": 0.286, "formation_energy_eV_per_atom": -2.341, "structure_is_from": "the Materials Project"}, {"formula": "Cs2PtCl6", "space_group": "Fm-3m", "share_of_atoms": 0.214, "formation_energy_eV_per_atom": -1.592, "structure_is_from": "the Materials Project"}, {"formula": "Pt", "share_of_atoms": 0.071}], "energy_above_that_mixture_meV_per_atom": 60}, "structure": {"cell": {"a": 4.785, "b": 7.449, "c": 7.434}, "sites": [["Cs", "1a", 0, 0, 0], ["Cs", "1b", 0, 0.5, 0.4603], ["Pt", "1c", 0.5, 0, 0.4826], ["Br", "2h", 0.5, 0.2328, 0.7139], ["Cl", "2h", 0.5, 0.2204, 0.2606]], "relaxed_in": "r²SCAN+rVV10", "before_relaxation": {"source": "a calculated one from the Open Quantum Materials Database", "space_group": "Pmm2", "cell": {"a": 4.81, "b": 7.677, "c": 7.68}, "sites": [["Cs", "1a", 0, 0, 0], ["Cs", "1b", 0, 0.5, 0.4594], ["Pt", "1c", 0.5, 0, 0.4823], ["Br", "2h", 0.5, 0.2266, 0.7081], ["Cl", "2h", 0.5, 0.2154, 0.2665]]}}, "notes_on_the_results": {"notes": ["No moments survive from a start with parallel spins.", "The band gap is direct, at the zone-boundary point k = (0, 0.5, 0.5). Here k is in the reciprocal axes of the conventional cell."], "on_the_method": {"known_error": "On compounds with a large volume per atom in our tests, it missed measured formation enthalpies by 0.06 eV per atom and volumes by 1.7% on average. Its competing phases and elements may have used any of our builds. Put on one zero, their energies agreed within 0.13 meV per atom in nine of ten, but about one magnetic run in fifty ended in another state."}}, "run_times": {"relaxation_and_ground_state": ["The learned potential PET-MAD, first guess at the structure, which DFT may not use (7 atoms): 16 s on 4 vCPUs (AMD EPYC).", "Our DFT code, r²SCAN+rVV10 single point, 2 runs (7 atoms): 10 s (24 k-points) and 25 s (45 k-points, spin-polarised) on 4 vCPUs (Intel Xeon).", "Our DFT code, r²SCAN+rVV10 relaxation (7 atoms, 45 k-points, 6 steps): 23 s on 4 vCPUs (Intel Xeon).", "Our DFT code, r²SCAN+rVV10 relaxation (7 atoms, 144 k-points, 2 steps): 13 s on 16 vCPUs (Intel Xeon).", "Our DFT code, r²SCAN+rVV10 single point with band energies, 3 runs (7 atoms, 45 k-points): from 11 s (bands at 7 k-points) to 43 s (bands at 50 k-points) on 4 vCPUs (Intel Xeon), summing to 78 s.", "Our DFT code, r²SCAN+rVV10+SOC single point with band energies, 2 runs (7 atoms, 24 k-points): 10 s (bands at 12 k-points) and 10 s (with a search for the band edges over many further k-points) on 16 vCPUs (Intel Xeon).", "Together these used 19 vCPU-minutes."]}}